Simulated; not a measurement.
{"formula": "LaP5O14", "space_group": "Pmna", "property": "refractive index and optical absorption", "method": {"name": "r²SCAN by independent particles, moved to HSE06's gap, without excitons, local fields, phonons or spin–orbit coupling", "program": "dft", "known_error": "In our tests on 54 crystals with direct gaps over 1.2 eV, it missed the refractive index measured below the gap by 3% on average, while Abbe numbers were about a quarter too high, and absorption near the edge was often only half the measured."}, "notes": ["r²SCAN misplaces the f levels of La, so the transitions from or to them are unreliable.", "The onsets share the error of HSE06's gap. In our tests on 19 crystals other than halides to which it gave over 6 eV, HSE06 missed the measured gap, mostly an edge of absorption, by 0.65 eV on average, and was usually too narrow.", "The remaining notes are on the crystal's structure and ground state.", "The gap in r²SCAN is typically 20 to 30% too narrow, by our tests."], "caution": "Some of these results are doubtful; see the notes after them.", "structure": {"cell": {"a": 13.205, "b": 8.855, "c": 9.172}, "sites": [["La", "4h", 0, 0.2231, 0.1893], ["P", "4e", 0.2066, 0, 0], ["P", "4f", 0.177, 0.5, 0], ["P", "4h", 0, 0.1871, 0.7516], ["P", "8i", 0.1635, 0.2645, 0.5507], ["O", "4h", 0, 0.0349, 0.6848], ["O", "4h", 0, 0.2105, 0.9108], ["O", "8i", 0.0935, 0.2861, 0.687], ["O", "8i", 0.1131, 0.2755, 0.4088], ["O", "8i", 0.1226, 0.4188, 0.1166], ["O", "8i", 0.1533, 0.0862, 0.1143], ["O", "8i", 0.2157, 0.1097, 0.5852], ["O", "8i", 0.2449, 0.3879, 0.5829]], "relaxed_in": "r²SCAN", "starting_structure": "a calculated one from the Materials Project"}, "values": {"refractive_index_at_long_wavelengths": 1.59, "electronic_permittivity": 2.53, "refractive_index_at_589_nm": 1.6, "refractive_index_at_589_nm_by_polarisation": {"along a": 1.59, "along b": 1.59, "along c": 1.61}, "birefringence_at_long_wavelengths": 0.021, "birefringence_at_589_nm": 0.022, "abbe_number": 81, "onset_of_direct_absorption_at_1_per_μm_eV": 7.58, "onset_above_band_gap_eV": 0.04, "onset_of_direct_absorption_at_10_per_μm_eV": 7.89, "direct_absorption_at_589_nm_per_μm": 0, "efficiency_of_an_ideal_solar_cell_0.5_μm_thick_by_direct_absorption_percent": 0.0}, "ground_state": {"method": "r²SCAN", "program": "dft", "energy_above_hull_meV_per_atom": 0, "magnetic_order": "none"}, "notes_on_the_results": {"notes": ["Every transition is moved up by 1.51 eV, which makes the least direct gap 7.54 eV, as in HSE06. That is also its band gap.", "The transition across r²SCAN's least direct gap, at Γ, is weak: its Kane energy 2|p|²/m is 0.06 eV, as a mean over polarisations (0.04 along a, 0.08 along b and 0.06 along c). That is summed over the 12 transitions within about 0.03 eV of the lowest. The first transition at that point whose mean Kane energy is 1 eV or more lies 1.21 eV higher.", "Some polarisation reaches 1 per μm at 7.56 eV, and at 7.67 eV all of them do, a spread of 0.11 eV. By axis, it is first reached at 7.67 eV along a, 7.56 eV along b and 7.61 eV along c.", "Up to 15 eV, the mean ε₂, smoothed by 0.1 eV, has peaks of 0.42 at 7.9 eV and 3.5 at 11.4 eV.", "Spin–orbit coupling, which is left out, narrows the band gap by 0.09 eV, and may move the onsets by as much."]}, "run_times": {"this_property": ["HSE06 single point with band energies (80 atoms, 4 k-points, bands at 4 k-points): 53 s on 32 vCPUs (AMD EPYC).", "r²SCAN single point with independent-particle optics (80 atoms, 24 k-points, 535 bands, k·p interpolation between the k-points): 1.9 min on 16 vCPUs (AMD EPYC).", "r²SCAN single point with independent-particle optics (80 atoms, 24 k-points, 1 k-point for the optics, 207 empty bands): 66 s on 16 vCPUs (AMD EPYC).", "Together these used 77 vCPU-minutes."]}}